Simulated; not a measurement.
{"formula": "YNiPuO6", "space_group": "P-31c", "property": "magnetic ground state among collinear orders", "method": {"name": "r²SCAN+U (U = 2.4 eV on Ni and 1 eV on Pu)", "program": "dft", "known_error": "On oxides and halides with a U in our tests, it told rightly whether a magnet has a net moment or is an antiferromagnet in 158 of 184, missed measured ordered moments by 0.3 μB on average, and gave an order to 10 of 11 that really have none."}, "notes": ["The moments are spins alone, and a site's is that within a sphere whose radius is about 0.4 of its atom's shortest bond.", "The values with spin–orbit coupling rest on a further run, with no atom moved and the spins started along c. All the others leave it out. A small change in an actinide's spin doesn't show that the coupling matters little.", "The moments on plutonium are the spins alone, without the orbital moment, which opposes the spin and is usually as large or larger. The real moments on plutonium, and their order, may be quite different, or they may vanish.", "In our tests on oxides, the gap in r²SCAN with a U missed measured ones by 0.5 eV on average, and was about as often too wide as too narrow.", "With spin–orbit coupling a gap in r²SCAN+U is usually too narrow, so it needn't be nearer the real one than the gap without."], "caution": "Some of these results are doubtful; see the notes after them.", "structure": {"cell": {"a": 5.217, "c": 9.931}, "sites": [["Y", "2b", 0, 0, 0], ["Ni", "2c", "1/3", "2/3", 0.25], ["Pu", "2d", "2/3", "1/3", 0.25], ["O", "12i", 0.0085, 0.3547, 0.6373]], "relaxed_in": "r²SCAN+U (U = 2.4 eV on Ni and 1 eV on Pu)", "starting_structure": "a calculated one from the Alexandria database"}, "values": {"magnetic_order": "antiferromagnetic", "kind_of_order_is_decided_in_this_method": true, "net_moment_μB_per_formula_unit": 0.0, "site_moments_μB": {"Ni": [1.67, -1.67], "Pu": [1.26, -1.26], "O": [0.12, -0.12]}, "with_spin_orbit": {"sizes_of_spin_moments_μB": {"Ni": 1.67, "Pu": 1.15}}, "without_it_on_the_same_k_points": {"sizes_of_spin_moments_μB": {"Ni": 1.67, "Pu": 1.26}}, "list_of_orders": [{"order": "the ground state's order (spins opposed in all of the Ni–Pu pairs at 3.01 Å and none at 4.96 Å)", "energy_meV_per_magnetic_atom": -12.0}, {"order": "spins opposed in all of the Ni–Pu pairs at 3.01 Å and half at 4.96 Å", "energy_meV_per_magnetic_atom": -11.6}, {"order": "Ni opposed to Pu (spins opposed in all of the Ni–Pu pairs at 3.01 Å and all at 4.96 Å)", "energy_meV_per_magnetic_atom": -11.2}, {"order": "spins opposed in 2/3 of the Ni–Pu pairs at 3.01 Å and all at 4.96 Å", "energy_meV_per_magnetic_atom": -7.3}, {"order": "parallel spins", "energy_meV_per_magnetic_atom": 0}]}, "ground_state": {"method": "r²SCAN+U", "program": "dft", "energy_above_hull_meV_per_atom": 126}, "notes_on_the_results": {"notes": ["By their coarse meshes of k-points, the list's energies can be several meV off.", "Spins are opposed in all of the Ni–Pu pairs at 3.01 Å. The spins form alternating (100) layers, 1.5 to 3.0 Å apart.", "This is the lowest state found from 15 collinear starts. The list's distances and energies, per Ni or Pu atom, are from rougher runs with fewer k-points, on the structure relaxed from parallel spins. With the two compared states relaxed and with the full k-points, this state lies 12.2 meV per Ni or Pu atom below parallel spins. The list leaves out further states, from −7.0 up.", "The electrons with a U may settle in several states, and this is the lowest that a search found in this cell."]}}